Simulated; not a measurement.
{"formula": "RbBiSeS", "space_group": "R3m", "property": "refractive index and optical absorption", "method": {"name": "r²SCAN with spin–orbit coupling, by independent particles, with the shift that would give HSE06's gap without the coupling, and without excitons, local fields or phonons", "program": "dft", "known_error": "In our tests it missed 15 measured gaps of compounds of Tl, Pb or Bi by 0.4 eV on average, mostly too low, and eight refractive indices were 4% too high."}, "notes": ["Each transition is smeared by 0.1 eV, which limits how well an onset is placed.", "The remaining notes are on the crystal's structure and ground state.", "Without spin–orbit coupling, the gap in r²SCAN+rVV10 of a compound of Pb, Bi or Po can be far wider than the real one, as it is in PbTe and Bi₂Te₃.", "With spin–orbit coupling a gap in r²SCAN+rVV10 is usually too narrow, so it needn't be nearer the real one than the gap without."], "values": {"refractive_index_at_long_wavelengths": 2.97, "electronic_permittivity": 8.8, "refractive_index_at_589_nm": 3.81, "refractive_index_at_589_nm_by_polarisation": {"across c": 4.1, "along c": 3.19}, "birefringence_at_long_wavelengths": 0.355, "birefringence_at_589_nm": 0.907, "abbe_number": null, "onset_of_direct_absorption_at_1_per_μm_eV": 1.76, "onset_above_band_gap_eV": 0.42, "onset_of_direct_absorption_at_10_per_μm_eV": 2.02, "direct_absorption_at_589_nm_per_μm": 16, "efficiency_of_an_ideal_solar_cell_0.5_μm_thick_by_direct_absorption_percent": 19.5}, "structure": {"cell": {"a": 4.206, "c": 23.455}, "sites": [["Rb", "3a", 0, 0, 0], ["Bi", "3a", 0, 0, 0.4933], ["Se", "3a", 0, 0, 0.2311], ["S", "3a", 0, 0, 0.7614]], "relaxed_in": "r²SCAN+rVV10", "starting_structure": "a calculated one from the Open Quantum Materials Database"}, "ground_state": {"method": "r²SCAN+rVV10", "program": "dft", "energy_above_hull_meV_per_atom": 3, "magnetic_order": "none"}, "notes_on_the_results": {"notes": ["Every transition is moved up by 0.33 eV, which without the coupling would make the least direct gap 2.31 eV, as in HSE06. The coupling narrows r²SCAN's least direct gap by 0.57 eV, to 1.41 eV, which the shift makes 1.74 eV. It narrows r²SCAN's band gap by 0.56 eV, and the same change turns the 1.90 eV in HSE06 into 1.34 eV.", "Some polarisation reaches 1 per μm at 1.74 eV, and at 1.84 eV all of them do, a spread of 0.10 eV. By axis, it is first reached at 1.74 eV across c and 1.84 eV along c.", "Up to 9 eV, the mean ε₂, smoothed by 0.1 eV, has peaks of 14 at 3.5 eV, 11 at 5.3 eV and 2.5 at 7.6 eV.", "Light of 589 nm lies above the direct gap, so the index there is the real part of a complex one, which we haven't tested and which can change fast with the wavelength. The mean index doesn't rise from 656 nm to 486, where it is 3.75 and 3.54, so it has no Abbe number.", "Sunlight (AM1.5G) offers 35.1 mA/cm² above the band gap of 1.34 eV, of which a film 500 nm thick on a mirror, with no reflection at its front, absorbs 20.6 by direct transitions. With only the radiative loss of a perfect absorber with that gap, a film's efficiency would be 19.5%. With so indirect a gap a real film also absorbs with a phonon's help, as silicon does, and could be far more efficient.", "Without the coupling, by the same functional and shift, absorption would reach 1 per μm at 2.42 eV, which is 0.52 eV above its band gap of 1.90 eV; the index at 589 nm would be 3.22; a film's efficiency would be 11.0%."]}, "run_times": {"this_property": ["r²SCAN single point, 2 runs (4 atoms): 6 s (100 k-points) and 7 s (392 k-points) on 4 vCPUs.", "r²SCAN single point with band energies, 3 runs (4 atoms, 100 k-points): from 6 s (bands at 69 k-points) to 7 s (bands at 15 k-points) on 4 vCPUs, summing to 19 s.", "HSE06 single point with band energies (4 atoms, 100 k-points, bands at 5 k-points): 12 s on 16 vCPUs (Intel Xeon).", "r²SCAN+SOC single point with band energies (4 atoms, 100 k-points, with a search for the band edges over many further k-points): 12 s on 16 vCPUs (Intel Xeon).", "r²SCAN+SOC single point with independent-particle optics (4 atoms, 196 k-points, 24,500-point k-mesh for the optics, 90 bands): 7.7 min on 16 vCPUs (Intel Xeon).", "r²SCAN single point with independent-particle optics (4 atoms, 196 k-points, 24,500-point k-mesh for the optics, 45 bands): 1.8 min on 16 vCPUs (Intel Xeon).", "r²SCAN single point with independent-particle optics (4 atoms, 196 k-points, 45 bands, k·p interpolation between the k-points): 36 s on 4 vCPUs (Intel Xeon).", "Together these used 2.7 vCPU-hours."]}}